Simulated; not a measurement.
{"formula": "Lu3Al5O12", "space_group": "Ia-3d", "property": "relaxed structure and formation energy", "method": {"name": "r²SCAN", "program": "dft", "known_error": "On oxides and halides in our tests, it missed measured formation enthalpies by 0.07 eV per atom and volumes by 1% on average. Its competing phases and elements may have used one too. Put on one zero, their energies agreed within 0.13 meV per atom in nine of ten, but about one magnetic run in fifty ended in another state."}, "notes": ["A learned potential took the relaxation's first steps, and DFT finished it. No distortion of lower symmetry was looked for, except any that an order of spins or orbitals brings, so the crystal may be unstable against one.", "The hull is built from a list of measured and predicted phases of these elements, in the same method. Most of those were relaxed by a learned potential and then loosely by DFT, which in a few left the potential's cell as it was.", "A label such as Al1 counts that element's sites, in the structure's order.", "The formation energy is relative to hcp Lu (ferromagnetic in r²SCAN, unlike the real metal; the moments lower that metal by about 25 meV per Lu atom), fcc Al and O₂ molecules.", "Our list of phases has no other structure of this formula, so none was compared.", "The gap in r²SCAN is typically 20 to 30% too narrow, by our tests."], "values": {"formation_energy_eV_per_atom": -3.556, "energy_above_hull_meV_per_atom": 0, "cohesive_energy_eV_per_atom": 6.81, "band_gap_eV": 5.29, "gap_is_direct": false, "least_direct_gap_eV": 5.33, "density_g_per_cm3": 6.72, "volume_Å3_per_atom": 10.53, "magnetic_order": "none", "dimensions_of_bonding": 3, "is_polar": false, "nearest_neighbours_Å": {"Al–O": 1.76, "Lu–O": 2.28}, "neighbours": {"Lu": "8 O (4 at 2.28 and 4 at 2.40 Å)", "Al1": "6 O at 1.92 Å [AlO₆ octahedron, angles 86 to 94°]", "Al2": "4 O at 1.76 Å [AlO₄ tetrahedron, angles 100 to 114°]", "O": "2 Al at 1.76 and 1.92 Å (129° apart) and 2 Lu at 2.28 and 2.40 Å"}, "shortest_distances_of_other_pairs_Å": {"Lu–Al": 2.97, "Al–Al": 3.33, "Lu–Lu": 3.64}, "lowest_mixture_of_other_formulas": [{"formula": "LuAlO3", "space_group": "Pnma", "share_of_atoms": 0.75, "formation_energy_eV_per_atom": -3.609, "structure_is_from": "the Materials Project"}, {"formula": "Al2O3", "space_group": "R-3c", "share_of_atoms": 0.25, "formation_energy_eV_per_atom": -3.308, "structure_is_from": "the Materials Project"}], "energy_above_that_mixture_meV_per_atom": -22}, "measured": ["The measured hardness is 14.2 GPa, a Vickers hardness, with grains of 7.45 μm, by indentation, on a dense polycrystal (An et al., Journal of the European Ceramic Society, 2012).", "The measured melting point is 2333 K (quoted by Klimm, arXiv:0901.4654, 2009).", "The measured heat capacity is 17.5 J/(K·mol of atoms) (quoted by Swanson, thesis, 2021).", "The measured thermal conductivity of the lattice is 9.6 W/(m K), on a single crystal (quoted by Swanson, thesis, 2021).", "The measured refractive index is 1.811, for light of 1,970 nm, on a single crystal (quoted by Swanson, thesis, 2021).", "Measured: band gap 7.0 eV (garnet).", "Measured: density 6.7 g/cm³ (garnet).", "Measured: density 6.72 g/cm³ (garnet).", "Measured: density 6.68 g/cm³ (Ce3+-activated phosphor).", "Measured: optical gap 7.28 eV (8 K, host exciton peak).", "Measured: optical gap 7.5 eV (garnet, Ce3+-activated phosphor host)."], "structure": {"cell": {"a": 11.898}, "sites": [["Lu", "24c", 0.125, 0, 0.25], ["Al", "16a", 0, 0, 0], ["Al", "24d", 0.375, 0, 0.25], ["O", "96h", 0.0298, 0.0522, 0.6495]], "relaxed_in": "r²SCAN", "before_relaxation": {"source": "a calculated one from the Materials Project", "space_group": "Ia-3d", "cell": {"a": 11.965}, "sites": [["Lu", "24c", 0.125, 0, 0.25], ["Al", "16a", 0, 0, 0], ["Al", "24d", 0.375, 0, 0.25], ["O", "96h", 0.0289, 0.0526, 0.6499]]}}, "notes_on_the_results": {"notes": ["Through its 8 O, Lu shares edges with 4 Lu and 6 Al, and corners with 4 Al. Through its 6 O, Al1 shares edges with 6 Lu, and corners with 6 Al (Al–O–Al 129°). Through its 4 O, Al2 shares edges with 2 Lu, and corners with 4 Lu and 4 Al (Al–O–Al 129°).", "The relaxed crystal is itself among the listed phases, one from the Materials Project, and the Materials Project or the COD lists a sample in its space group.", "No moments survive from a start with parallel spins.", "The band gap is indirect, from H to Γ. The least direct gap lies at Γ."]}, "run_times": {"relaxation_and_ground_state": ["The learned potential PET-MAD, first guess at the structure, which DFT may not use (80 atoms): 19 s on 4 vCPUs (AMD EPYC).", "r²SCAN single point, 2 runs (80 atoms): 21 s (3×3×3 k-mesh, spin-polarised) and 23 s (4×4×4 k-mesh) on 16 vCPUs (AMD EPYC).", "r²SCAN relaxation (80 atoms, 3×3×3 k-mesh, 5 steps): 21 s on 16 vCPUs (AMD EPYC).", "r²SCAN single point with band energies, 3 runs (80 atoms, 3×3×3 k-mesh): from 14 s (bands at 4 k-points) to 18 s (bands at 8 k-points) on 16 vCPUs (AMD EPYC), summing to 48 s.", "Together these used 31 vCPU-minutes."]}}